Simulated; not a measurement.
{"material": "amorphous Ta₇₉Si₂₁ oxide", "family": "amorphous high-κ oxides", "design": {"base": "Ta", "second": "Si", "second_percent": 21, "third": null, "third_percent": 0, "fourth": null, "fourth_percent": 0, "nitrogen": 0}, "nominal_atomic_percent": {"O": 70.54, "Si": 6.19, "Ta": 23.27}, "method": "One cell of this glass, which learned potentials quenched from the melt and DFT then relaxed. One cell's values scatter about the glass's. Springs kept the hot anions from pairing. So fast a quench leaves more disorder than a real glass has, and the composition may really crystallise or unmix. VASP then calculated the cells in r²SCAN+rVV10 at one k-point, without spin. A cell counts as relaxed if no force is over 0.15 eV/Å. A learned potential proposes how the ions follow a strain or a field, and directions in which it slides are pinned. That can leave one cell's modulus a fifth too high. The moduli are Voigt's averages, an upper bound. Neighbours are counted within 1.32 times the cation's usual distance to its three nearest anions, and their means are over the cations. The mean bond length averages each kind of bond's median. The formation energy is from the elements' crystals and molecules, whose runs had their own cutoff and k-meshes, with no correction. The electrons' responses are plain r²SCAN's. The spectrum is of independent electrons on a finer mesh, with the empty bands raised by HSE06's shift. Tauc's line is fitted where α is 30,000 to 200,000 per cm, and no gap is given where it ends well below the cells' lowest transitions. The index is at 633 nm, from ε∞ in a finite field, with that spectrum's dispersion.", "check_against_measurements": {"summary": "Against measurements on dense films and bulk glasses of oxides and oxynitrides, this method's mean error, and its root-mean-square error in a change, were: density 1% low and 5% (45 cases); Young's modulus 18% low and 21% (29 cases); index 1% high and 3% (34 cases); dielectric constant κ 3% low and 37% (76 cases); Tauc gap 13% low and 23% (31 cases, and 1 with no value). Over amorphous materials of all sorts, they were 1% high and 2% for 50 bond lengths, and 1% high and 13% for 53 coordination numbers. No formation energy or thermal conductivity was compared.", "properties": {"density": {"bar": "met", "least_change_taken_as_resolved": "12%"}, "Young's modulus": {"bar": "missed, with an error in a change of 21% (23% among films), against a bar of 11% and 64% for predicting no change", "least_change_taken_as_resolved": "26%"}, "refractive index": {"bar": "missed, with an error in a change of 4.1% among films, against a bar of 3.5% and 19% for predicting no change", "least_change_taken_as_resolved": "7%"}, "dielectric constant κ": {"bar": "missed, with an error in a change of 37% (45% among films), against a bar of 15% and 90% for predicting no change", "least_change_taken_as_resolved": "57%"}, "Tauc gap": {"bar": "missed, with an error in a change of 23%, against a bar of 9% and 39% for predicting no change", "least_change_taken_as_resolved": "26%"}, "mean bond length": {"bar": "missed, with an error in a change of 2.7% among films, against a bar of 2% and 22% for predicting no change", "least_change_taken_as_resolved": "4%"}, "mean coordination number": {"bar": "missed, with an error in a change of 13% (15% among films), against a bar of 10% and 69% for predicting no change", "least_change_taken_as_resolved": "17%"}}}, "atoms_in_the_cell": {"O": 69, "Si": 7, "Ta": 22}, "density_g_per_cm3": 5.825, "youngs_modulus_gpa": 89.06, "mean_coordination": 5.069, "mean_bond_length_angstrom": 1.873, "formation_energy_ev_per_atom": -2.996, "static_dielectric_constant": 11.396, "refractive_index": 1.892, "tauc_gap_ev": 4.927, "bulk_modulus_gpa": 63.805, "shear_modulus_gpa": 35.136, "electronic_dielectric_constant": 3.454, "hse06_gap_between_levels_at_gamma_ev": 4.838, "failures": [], "structure_from_the_learned_potential": {"cubic_cell_side_angstrom": 11.483, "positions_angstrom": {"O": [[3.458, 3.831, 4.624], [5.117, 5.505, 5.341], [3.709, 11.251, 11.389], [5.503, 0.833, 9.871], [9.7, 2.533, 5.204], [9.01, 4.146, 9.108], [3.411, 2.697, 10.86], [8.544, 3.846, 2.824], [1.716, 9.761, 8.508], [0.768, 0.719, 1.013], [6.194, 10.841, 0.654], [4.718, 6.241, 0.248], [3.187, 7.893, 10.355], [10.341, 0.344, 9.671], [8.36, 8.338, 0.724], [8.289, 4.319, 0.118], [2.671, 10.504, 2.156], [1.289, 7.407, 8.208], [5.426, 10.653, 6.585], [8.157, 11.386, 7.874], [10.496, 7.323, 1.906], [4.997, 10.41, 3.544], [3.845, 4.92, 9.581], [3.32, 8.569, 6.771], [10.778, 2.366, 7.742], [1.835, 1.94, 6.534], [10.98, 4.79, 1.488], [5.017, 3.756, 1.195], [5.817, 8.258, 10.419], [1.495, 9.773, 11.217], [8.482, 8.544, 8.767], [8.038, 10.142, 2.534], [0.816, 8.921, 5.985], [6.92, 1.914, 5.937], [5.37, 8.228, 5.384], [7.2, 1.828, 0.724], [6.429, 4.582, 9.638], [0.53, 4.025, 5.549], [9.995, 9.723, 6.968], [0.645, 10.313, 3.58], [7.295, 4.266, 5.571], [8.069, 6.47, 10.214], [7.816, 10.79, 5.078], [11.299, 0.234, 5.911], [3.542, 0.883, 8.162], [4.469, 8.734, 1.107], [1.406, 5.665, 3.209], [10.076, 1.858, 1.969], [4.677, 1.105, 2.083], [8.12, 1.692, 9.753], [4.404, 1.866, 5.886], [1.481, 8.087, 2.119], [10.568, 10.31, 1.2], [8.072, 10.36, 10.327], [7.552, 1.277, 3.341], [0.612, 7.023, 11.142], [5.102, 3.869, 7.474], [2.181, 5.158, 0.706], [9.941, 8.879, 4.016], [6.005, 3.175, 3.754], [2.647, 6.201, 5.938], [3.0, 11.171, 5.763], [10.92, 9.415, 9.849], [5.234, 6.432, 7.974], [10.509, 2.826, 11.023], [2.851, 8.877, 4.184], [9.871, 11.454, 3.799], [1.533, 0.727, 9.999], [0.629, 1.792, 3.909]], "Si": [[1.774, 8.697, 7.295], [3.192, 1.073, 6.594], [8.249, 11.317, 3.585], [5.18, 4.94, 8.672], [1.892, 9.386, 2.99], [4.5, 7.776, 11.296], [7.954, 4.864, 10.109]], "Ta": [[1.373, 8.307, 9.944], [0.662, 6.444, 1.51], [4.224, 9.815, 5.14], [3.449, 1.03, 10.054], [1.974, 4.896, 4.788], [4.493, 10.593, 1.584], [3.742, 4.582, 11.468], [0.315, 11.161, 10.952], [9.654, 3.578, 1.235], [6.969, 0.143, 6.494], [4.447, 6.91, 6.317], [0.033, 2.138, 5.98], [10.896, 9.96, 5.292], [11.376, 0.676, 2.692], [5.285, 3.553, 5.581], [9.507, 10.138, 8.742], [7.673, 8.284, 10.478], [5.937, 2.371, 2.035], [9.584, 9.003, 2.07], [9.792, 2.391, 9.382], [7.006, 0.475, 10.828], [8.074, 3.021, 4.487]]}}, "structure_relaxed_by_dft": {"cubic_cell_side_angstrom": 11.461, "positions_angstrom": {"O": [[3.311, 3.875, 4.599], [5.017, 5.618, 5.198], [3.709, 11.251, 11.362], [5.509, 0.845, 9.883], [9.727, 2.676, 5.049], [9.002, 4.131, 9.078], [3.459, 2.736, 10.848], [8.115, 3.583, 2.645], [1.69, 9.786, 8.515], [0.773, 0.743, 1.039], [6.207, 10.733, 0.573], [4.723, 6.28, 0.314], [3.187, 7.906, 10.389], [10.345, 0.308, 9.638], [8.375, 8.264, 0.741], [8.181, 4.254, 0.08], [2.693, 10.533, 2.168], [1.313, 7.419, 8.208], [5.368, 10.681, 6.562], [8.122, 11.176, 7.938], [10.488, 7.304, 1.929], [5.013, 10.502, 3.544], [3.824, 4.998, 9.61], [3.326, 8.631, 6.775], [10.674, 2.307, 7.651], [1.829, 1.985, 6.508], [10.828, 4.766, 1.487], [5.179, 3.808, 1.137], [5.8, 8.271, 10.411], [1.532, 9.782, 11.214], [8.53, 8.455, 8.79], [7.991, 10.063, 2.533], [0.845, 8.92, 5.967], [7.196, 1.748, 5.976], [5.378, 8.288, 5.383], [7.425, 1.705, 0.705], [6.39, 4.533, 9.523], [0.473, 4.088, 5.645], [10.037, 9.671, 6.979], [0.656, 10.259, 3.557], [7.125, 4.204, 5.549], [7.995, 6.423, 10.199], [7.873, 10.599, 5.108], [11.23, 0.249, 5.858], [3.529, 0.911, 8.137], [4.478, 8.783, 1.157], [1.257, 5.714, 3.264], [10.084, 1.875, 2.073], [4.951, 1.161, 1.91], [8.072, 1.654, 9.584], [4.434, 1.92, 5.884], [1.517, 8.062, 2.053], [10.553, 10.301, 1.196], [8.148, 10.291, 10.349], [7.542, 1.177, 3.41], [0.597, 6.967, 11.111], [4.915, 3.968, 7.396], [2.199, 5.138, 0.793], [9.921, 8.816, 4.024], [5.864, 2.999, 3.81], [2.605, 6.27, 5.986], [2.975, 11.217, 5.706], [10.943, 9.347, 9.914], [5.219, 6.48, 7.951], [10.388, 2.738, 11.031], [2.881, 8.854, 4.149], [9.865, 11.365, 3.776], [1.543, 0.776, 10.011], [0.68, 1.801, 3.927]], "Si": [[1.772, 8.724, 7.3], [3.199, 1.121, 6.568], [8.234, 11.202, 3.62], [5.113, 4.979, 8.631], [1.921, 9.355, 2.943], [4.503, 7.818, 11.332], [7.898, 4.824, 10.052]], "Ta": [[1.371, 8.287, 9.959], [0.638, 6.403, 1.505], [4.217, 9.863, 5.107], [3.469, 1.07, 10.034], [1.869, 4.99, 4.847], [4.52, 10.674, 1.579], [3.78, 4.614, 0.029], [0.334, 11.153, 10.946], [9.553, 3.488, 1.196], [7.022, 0.007, 6.514], [4.424, 6.985, 6.306], [0.036, 2.153, 5.916], [10.872, 9.924, 5.27], [11.391, 0.66, 2.717], [5.114, 3.684, 5.485], [9.554, 10.044, 8.763], [7.659, 8.244, 10.485], [6.19, 2.494, 1.989], [9.571, 8.984, 2.075], [9.738, 2.355, 9.313], [7.04, 0.415, 10.793], [7.978, 2.917, 4.53]]}}, "run_times": ["melt and quench on the learned potential PET-MAD-S 1.6, 4 runs (102 atoms): 7,183 to 7,709 s each on 4 vCPUs (AMD EPYC).", "r²SCAN+rVV10 relaxation in VASP, 6 runs (98 to 102 atoms): 390 to 1,342 s each on 16 vCPUs (AMD EPYC, Intel Xeon).", "r²SCAN response to a field in VASP, 4 runs (98 to 102 atoms): 1,341 to 3,204 s each on 16 vCPUs (AMD EPYC, Intel Xeon).", "r²SCAN+rVV10 force constants in VASP, 4 runs (98 to 102 atoms): 645 to 960 s each on 16 vCPUs (AMD EPYC, Intel Xeon).", "r²SCAN+rVV10 elastic constants in VASP, 6 runs (98 to 102 atoms): 778 to 1,539 s each on 16 vCPUs (AMD EPYC, Intel Xeon).", "HSE06 levels in VASP, 4 runs (98 to 102 atoms): 265 to 400 s each on 16 vCPUs (AMD EPYC).", "r²SCAN optical spectrum in VASP, 4 runs (98 to 102 atoms): 637 to 930 s each on 16 vCPUs (AMD EPYC, Intel Xeon).", "melt and quench on the learned potential PET-MAD-S 1.6 (with VASP's single points, to correct its pressure), 2 runs (98 to 102 atoms): 5,608 to 13,471 s each on 4 vCPUs (AMD EPYC).", "r²SCAN response to a field in VASP (again, by damped steps, as the Born charges had missed their sum rule) (98 atoms): 3,726 s on 16 vCPUs (AMD EPYC)."]}